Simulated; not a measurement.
{"formula": "RhNbO4", "space_group": "I4_1md", "property": "piezoelectric response", "method": {"name": "r²SCAN, from the Berry phases and stresses of strained cells, the Born charges and the vibrations at Γ, at 0 K", "program": "dft", "known_error": "In our tests of r²SCAN on three crystals like wurtzite, d₃₃ was 2 to 20% from the measured one, and a soft crystal's coefficients, or those whose electrons' and atoms' parts largely cancel, can be much further off."}, "notes": ["The coefficients are the independent ones of one domain, in Voigt's notation, with x along a and y in the plane of a and b. e is for a held strain, and d for a free crystal. Both change sign in the inverted crystal.", "The remaining notes are on the crystal's structure and ground state.", "In our tests on compounds of Rh, Ir, Pd, Pt or Au with oxygen or a halogen, the gap in r²SCAN was typically 30 to 50% narrower than HSE06's, which may itself be too wide."], "caution": "Some of these results are doubtful; see the notes after them.", "structure": {"cell": {"a": 6.702, "c": 5.99}, "sites": [["Rh", "4a", 0, 0, 0], ["Nb", "4a", 0, 0, 0.4831], ["O", "8b", 0, 0.1955, 0.7423], ["O", "8b", 0, 0.2043, 0.2599]], "relaxed_in": "r²SCAN", "starting_structure": "a calculated one from the Materials Project"}, "values": {"largest_longitudinal_e_C_per_m2": 0.79, "largest_longitudinal_d_pC_per_N": 5.2, "largest_shear_d_pC_per_N": 14.3, "size_of_hydrostatic_d_pC_per_N": 1.6, "largest_longitudinal_g_mV_m_per_N": 14.1, "largest_thickness_coupling_k2_percent": 0.8, "largest_shear_thickness_coupling_k2_percent": 4.0, "largest_clamped_film_e31f_C_per_m2": 1.71, "largest_harvesting_figure_GPa": 8.3, "e_C_per_m2": {"e15": -1.29, "e31": 0.24, "e33": 0.74}, "d_pC_per_N": {"d15": -14.3, "d31": -0.4, "d33": 2.4}, "elastic_constants_GPa": {"C11": 498, "C12": 33.2, "C13": 186, "C33": 367, "C44": 90.4, "C66": 31.9}}, "ground_state": {"method": "r²SCAN", "program": "dft", "energy_above_hull_meV_per_atom": 12, "magnetic_order": "none"}, "notes_on_the_results": {"notes": ["The longitudinal e is largest in size along any direction 60° from c, at −0.79 C/m². Of that, +0.03 comes from the electrons with the atoms held, and −0.82 from the atoms' shifts, to which the vibration at 116 cm⁻¹ (48% Nb, 34% Rh and 18% O, by kinetic energy) gives −1.03.", "A plate's most nearly longitudinal thickness vibration has a coupling k² of up to 0.8%, with the plate's normal along c. Along it, the static permittivity with the cell held is 20.7, and the stiffness against stretching is 367 GPa. A shear thickness vibration's k² is up to 4.0%, with the normal along any direction normal to c. Its motion is along (x, y, z) = (0.00, 0.00, 1.00) if the normal lies along x, with an e of 1.29 C/m² in size and a stiffness at zero field of 90.4 GPa. The static permittivity along that normal is 50.2.", "In a film that its substrate holds in the plane, the transverse coefficient e₃₁,f, which is the charge on its faces for a stretch in the plane, is up to 1.71 C/m² in size, with the film's normal along any direction 55° from c. With that normal, e₃₁,f is +1.71 C/m² for a stretch along (x, y, z) = (−0.57, 0.00, 0.82) if the normal lies between x and z, against +0.51 for one across that. Of the +1.71, +0.02 comes from the electrons with the atoms held, and +1.69 from the atoms' shifts, to which the vibration at 116 cm⁻¹ (48% Nb, 34% Rh and 18% O, by kinetic energy) gives +1.59. The harvesting figure e₃₁,f²/ε is up to 8.3 GPa, with the normal along (x, y, z) = (0.77, 0.00, 0.64), where e₃₁,f is 1.68 C/m² in size and the film's relative permittivity is 38.4.", "In size, the largest longitudinal d is 5.2 pC/N, along any direction 58° from c. The largest voltage coefficient g of a plate with electrodes on its faces, which is d over the free crystal's permittivity, both along its normal, is 14.1 mV m/N, along any direction 52° from c. The largest shear coefficient of any cut is 14.3 pC/N in size, with the field along any direction normal to c, and the shear in a plane that contains the field. The hydrostatic coefficient, which is the polarisation that an equal pressure on all sides gives, is 1.6 pC/N in size. For a field along the polar axis, in whichever sense gives the larger result, the least of the three principal strain coefficients is −0.4 pC/N. That is no further from zero than its error of 0.8 pC/N, so its sign isn't settled.", "The remaining notes are on the crystal's structure and ground state.", "The crystal lies 12 meV per atom above another structure of this formula, one from our own calculations in space group P-42_1m."]}, "run_times": {"this_property": ["r²SCAN DFPT Γ-point phonons, permittivity and Born charges with their ground state (12 atoms, 192 k-points, further k-points of its own for the field's response): 2.4 min on 4 vCPUs (Intel Xeon 6975P-C).", "r²SCAN single point with Berry-phase polarisation, 5 runs (12 atoms, 6×6×6 k-mesh): 13 to 23 s each on 4 vCPUs (AMD EPYC), summing to 88 s.", "Together these used 15 vCPU-minutes."]}}